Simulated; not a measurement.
{"formula": "BaZrO3", "space_group": "Pm-3m", "property": "the optical frequencies, with the atoms that move in each", "method": {"name": "lattice dynamics at Γ, starting from the crystal as relaxed in r²SCAN+D3", "program": "our DFT code", "run_in": "r²SCAN+D3", "as_run": ["Our DFT code calculated the vibrations at Γ by perturbation theory in r²SCAN+D3, for the relaxed crystal."], "in_general": "The harmonic frequencies at the zone centre of the primitive cell are calculated in the ground state's own method and magnetic order, for a metal or an insulator. They leave out the longitudinal shift, anharmonicity and the rest of the zone, so they can't show that a crystal is stable. Against 15 or more crystals' measurements, r²SCAN's and HSE06's highest frequency was typically 2 or 3% off, more if soft. Our DFT code gives the force constants, or VASP the forces on displaced atoms, from which our own scripts take them. The scripts impose the crystal's symmetry and the acoustic sum rule, and find the modes."}, "notes": ["Our DFT code calculated the vibrations at Γ by perturbation theory in r²SCAN+D3, for the relaxed crystal."], "structure": {"cell": {"a": 4.194}, "sites": [["Ba", "1a", 0, 0, 0], ["Zr", "1b", 0.5, 0.5, 0.5], ["O", "3c", 0, 0.5, 0.5]], "relaxed_in": "r²SCAN+D3", "starting_structure": "a measured one from the Crystallography Open Database"}, "values": {"lowest_optical_vibration_at_Γ_in_cm⁻¹": 108, "highest_vibration_at_Γ_without_the_longitudinal_shift_in_cm⁻¹": 505}, "notes_on_the_results": {"notes": ["Optical vibrations at Γ in cm⁻¹, each with the element that has the largest share of its kinetic energy: 108 (×3, 45% Ba), 198 (×3, 100% O), 201 (×3, 53% Zr), 505 (×3, 99% O). In a polar crystal these are the transverse frequencies.", "Each element's frequency in cm⁻¹, if one of its atoms moved in every primitive cell, all in step, with the other atoms held, as a root mean square over sites and directions: Ba 87, Zr 162 and O 323. The root mean square of all the frequencies at Γ, with the three acoustic ones as zero, is 263 cm⁻¹."]}, "run_times": {"this_calculation": ["Our DFT code, r²SCAN+D3 DFPT Γ-point phonons with their ground state (5 atoms, 128 k-points): 19 s on 4 vCPUs (Intel Xeon)."]}}